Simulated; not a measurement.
{"molecule": "NbI4", "what": "The cross section and rate for the ionisation of niobium tetraiodide by electrons, with its polarisability, in the gas", "formula": "I4Nb", "about": "Each species is calculated as one molecule in vacuum, in its lowest form found. Molecules are chosen to fill series, and some have never been made.", "series": ["The ions of MI4, in the gas", "The ions of NbX4, in the gas", "The ions of NbIₙ, in the gas"], "method": {"structure": "The lowest form found of the neutral, a doublet, from starts that the learned potential OrbMol-v2 proposed. It was relaxed in ωB97X-D3(BJ), in PySCF.", "cross_section": "The binary-encounter-Bethe (BEB) model of Kim and Rudd (Phys. Rev. A 50, 3954), a formula with no fitted constant, on the binding and kinetic energies of Hartree–Fock orbitals from PySCF 2.15.1. Those are in def2-TZVP. The level with the largest share (76%) of the orbital that ωB97X-D3(BJ)'s ion lacks is moved to ωB97M-V's vertical ionisation energy, as is any that lies above that, and the others keep Hartree–Fock's energies, which are often too deep. The rates depend strongly on those levels, so they're rougher than the peak. It's the total over all the ions that a collision gives, but leaves out excitation followed by autoionisation. Orbitals of like energies are listed together. Atoms beyond Ne have that basis uncontracted, and SBKJC core potentials, after Huo and Kim (Chem. Phys. Lett. 319, 576). Ionisation from those cores is left out.", "on_G₀W₀'s_levels": "The same sum, on ωB97X-D3(BJ)'s orbitals in that basis, with their binding energies from PySCF's G₀W₀ (density-fitted, by analytic continuation), and with no level moved. Each estimates a band of the photoelectron spectrum, without spin–orbit coupling, though beyond about 20 eV a real band often breaks up into satellites. Levels that DFT puts deeper than 40 eV only keep DFT's energies, and are marked so. A level's make-up is Löwdin's, in the free atoms' orbitals. Each spin has levels of its own, which only roughly stand for the ion's multiplets.", "dipole_and_polarisability": "ωB97M-V without its VV10 term, in PySCF, with all electrons in x2c-TZVPPall and diffuse functions. The polarisability is the electronic part alone, from the dipole in small static fields."}, "checks_against_measurements": ["On 1 measured peak cross section of a transition metal's compound, BEB on Hartree–Fock's levels is off by 0.30 Å² (2.0%), but that is too few to judge. BEB on G₀W₀'s levels is off by 9.7%.", "The rates, and the cross sections away from the peak, aren't checked.", "On 23 measured first photoelectron bands of transition metals' compounds (mostly closed shells), G₀W₀ is off by a mean of 0.25 eV (2.6%) and at most 0.7 eV, which passes the limit of 5% that was set beforehand. Their deeper levels aren't checked.", "On 16 measured polarisabilities (of hydrides, halides, three metallocenes and OsO4), ωB97M-V is off by a mean of 0.31 Å³ (3.6%), which passes the limit of 6% that was set beforehand, as do its trends. It had no case like this one, so this counts as unchecked."], "doubts": ["Some of these results are doubtful; see the notes after them."], "vertical_ionisation_energy_eV": {"ωB97M-V": 7.41, "PBE0-D3(BJ)": 7.1, "r²SCAN-D4": 6.89, "B2GP-PLYP-D3(BJ)": 6.66, "CCSD(T)": 6.92}, "Hartree–Fock_orbitals_[binding_eV,kinetic_eV,electrons]": [[9.3, 28.7, 1, "moved to the ionisation energy"], [10.1, 13.9, 5], [10.4, 13.8, 1], [11.4, 12.7, 7], [11.9, 14.1, 2], [12.2, 19.8, 4], [12.5, 21.3, 2], [12.9, 14.3, 2], [14.0, 34.3, 1], [24.5, 11.6, 6], [25.0, 10.2, 2], [47.6, 45.8, 2], [49.0, 45.7, 2], [50.1, 45.4, 2], [78.4, 31.0, 2]], "BEB_cross_section_Å²": {"8 eV": 0.0844, "10 eV": 0.379, "12 eV": 2.01, "15 eV": 6.85, "20 eV": 13.3, "30 eV": 20.2, "50 eV": 24.0, "70 eV": 23.8, "100 eV": 21.8, "200 eV": 16.0, "500 eV": 8.86, "1000 eV": 5.24}, "its_peak": {"eV": 56, "Å²": 24.1}, "BEB_rate_coefficient_for_Maxwellian_electrons_m³_per_s": {"kT = 2 eV": {"value": 1.2e-15, "with_the_methods'_highest_and_lowest_ionisation_energies": [1.2e-15, 1.5e-15]}, "kT = 3 eV": {"value": 8.6e-15, "with_the_methods'_highest_and_lowest_ionisation_energies": [8.6e-15, 9.5e-15]}, "kT = 5 eV": {"value": 4.9e-14, "with_the_methods'_highest_and_lowest_ionisation_energies": [4.9e-14, 5.1e-14]}, "kT = 10 eV": {"value": 2.1e-13, "with_the_methods'_highest_and_lowest_ionisation_energies": [2.1e-13, 2.2e-13]}}, "on_G₀W₀'s_levels": {"G₀W₀_levels_[binding_eV,kinetic_eV,electrons,make-up]": [[7.4, 36.3, 1, "54% I 5p, 45% Nb 4d"], [9.7, 14.1, 6, "100% I 5p"], [10.7, 12.9, 6, "96% I 5p"], [10.8, 14.4, 1, "79% I 5p, 21% Nb 4d"], [11.1, 15.4, 2, "74% I 5p, 26% Nb 4d"], [11.3, 21.0, 4, "70% I 5p, 26% Nb 4d"], [11.3, 24.0, 1, "53% Nb 4d, 46% I 5p"], [11.5, 21.9, 2, "66% I 5p, 30% Nb 4d"], [12.0, 14.4, 2, "84% I 5p"], [20.9, 11.8, 6, "93% I 5s"], [21.3, 10.4, 2, "82% I 5s"], [43.1, 45.4, 3, "98% Nb 4p", "DFT's"], [43.8, 45.3, 3, "99% Nb 4p", "DFT's"], [68.8, 31.2, 2, "98% Nb 4s", "DFT's"]], "BEB_cross_section_Å²": {"8 eV": 0.0701, "10 eV": 0.544, "12 eV": 3.3, "15 eV": 9.08, "20 eV": 16.0, "30 eV": 23.7, "50 eV": 27.4, "70 eV": 26.9, "100 eV": 24.5, "200 eV": 17.8, "500 eV": 9.77, "1000 eV": 5.76}, "its_peak": {"eV": 54, "Å²": 27.5}, "BEB_rate_coefficient_for_Maxwellian_electrons_m³_per_s": {"kT = 2 eV": 1.7e-15, "kT = 3 eV": 1.1e-14, "kT = 5 eV": 6.1e-14, "kT = 10 eV": 2.5e-13}, "agreement": "Its first level, at 7.42 eV, is 1% below ωB97M-V's vertical ionisation energy without its spin–orbit shift. Its peak is 14% above that on Hartree–Fock's levels, and its rate at kT = 3 eV is 31% above theirs."}, "in_ωB97M-V": {"dipole_moment_D": 0.0, "mean_polarisability_Å³": 28.7}, "atoms_in_ωB97X-D3(BJ)_Å": "Nb 0.000 0.000 0.000; I 0.947 -2.034 -1.273; I 1.451 2.091 -0.421; I 0.008 -0.432 2.543; I -2.403 0.377 -0.858", "notes_on_the_results": {"doubts": ["ωB97M-V is 0.49 eV from CCSD(T) for the vertical ionisation energy, so the main value is unsure."]}, "run_times": ["ωB97X-D3(BJ) relaxations of a neutral species, with its vibrations, and its single points in four functionals and with spin–orbit coupling, and its ions at that structure, its Hartree–Fock orbitals and its dipole in small fields, in PySCF (5 atoms): 1,774 s on 8 vCPUs (Intel Xeon).", "ωB97X-D3(BJ) single points of a neutral and its cation, with the neutral's Hartree–Fock orbitals and G0W0 levels, in PySCF (5 atoms): 434 s on 8 vCPUs (AMD EPYC)."]}